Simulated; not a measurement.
{"step": "Cu(Me-amd)* → Cu(CH3NC(CH3)NCH2)* + H*", "abbreviations": {"Me-amd": "N,N'-dimethylacetamidinate, C4H9N2"}, "face": "η₂-CuAl(001)", "about": "Part of a network of reactions for the thermal atomic layer deposition of CuAl on itself. The slab was cut from the crystal at rev-vdW-DF2's lattice (a = 12.064, b = 4.085, c = 6.914 Å), and is 11.3 Å thick, with its lowest 70% of atoms held and Al and Cu outermost. That cell is monoclinic, with β = 124.9°. In rev-vdW-DF2 it had the lowest surface energy of 43 endings of 6 low-index faces that aren't polar, each in its smallest cell, at chemical potentials midway between those of the film's equilibria with its two neighbouring solids. In rev-vdW-DF2's tests of this slab with Cl, CO and an adatom, a finer k-mesh than the energies' moved an energy of adsorption by up to 0.02 eV (1.6%), a wider cell (where the site was the same) by 0.01 eV (1.1%), and more held layers by 0.05 eV (3.6%), where the percentages are of those energies' mean size. The film is taken to be this form of the crystal, though it may grow in another, or be amorphous.", "method": "Plane-wave PAW DFT in our DFT code. rev-vdW-DF2 made the structures and vibrations, from starts that learned potentials proposed, and r²SCAN+rVV10, optB88-vdW and RPBE are single points on those structures. optB88-vdW is close kin to rev-vdW-DF2, so their agreement shows little, and RPBE has no dispersion, so it binds large fragments too weakly. A star marks what is adsorbed. Each fragment is alone in its cell on a clean face, where a film that grows is crowded and rough. Energies are electronic, with no zero-point energy unless they say so. The slab is Al60Cu55, with its lowest 80 atoms held, in a cell of 1.23 nm² by 30 Å, with a dipole correction. Its k-mesh is 2×2 shifted for structures and 3×3 shifted for energies, which are extrapolated from a Gaussian smearing of 0.2 eV. Each energy had a search for lower electronic states. rev-vdW-DF2's also tested for a magnet, and the other methods have spin only where it found one. Wavenumbers are with the slab held still, so by the reduced mass the stretch of a bond to one of its atoms is too low, by up to about half where that atom is much the lighter. Reactants and products are each at their lowest found, and apart, from runs that aren't among those timed here. For a metal complex that any cycle doses, a whole silane, H2, O2, O3 and N2O, that is only among the forms in which it lands from the gas. Free molecules and solids were relaxed in rev-vdW-DF2 too, in cells and meshes of their own, and each method has one cutoff for them and the slab. Atoms count as bonded within 1.22 times the sum of their covalent radii plus 0.1 Å, and hollows of different stacking aren't told apart.", "search": "The learned potential PET-MAD began 18 scans and 40 guesses with the bonds half made, and refined the lowest, which it also tried at 24 other places. Another learned potential climbed from 32 copies of the lowest tops. DFT tried 4 of the lowest paths, and a lower one may exist. Moves between sites and conformers are taken to be faster than the step. One calculator jumped between all these structures, which is the likely cause of any warning on its trajectory's energy.", "known_errors": ["Against 15 barriers of small molecules on Ru, Rh, Ir and NiAl, derived from measurements (three are those of functionals that match molecular beams, one of them RPBE), the mean absolute error was 0.41 eV (46% of the mean size) in rev-vdW-DF2, 0.50 (55%) in r²SCAN+rVV10, 0.35 (39%) in optB88-vdW and 0.16 (18%) in RPBE. On average rev-vdW-DF2 put the 7 from the gas 0.56 eV (77%) too low, the 5 splittings on the surface 0.29 eV (31%) too low and the 3 recombinations 0.28 eV (22%) too high. In rev-vdW-DF2, 29 differences between them of over 0.2 eV (0.87 on average) were 58% off, and 86% had the right sign. So rev-vdW-DF2 missed our pass mark (0.2 eV and 25%, with differences under 50% off and 85% right in sign). RPBE met it. Trends between faces are barely tested. No measured case had a halogen, a precursor or a large ligand, or was on Mo or a silicide.", "In all 26 whole reactions that were checked against tabulated enthalpies (of metal halides, carbonyls and RuO₄), all four methods put the way from the gaseous precursor to the film too far uphill, by a mean 1.6 to 1.9 eV a molecule (47% to 57% of the mean size). Their spread doesn't show this error, and how it's shared among the steps is unknown.", "A random 162 steps were searched again on PET-MAD alone, about three times as hard and from another seed. In rev-vdW-DF2 its top was over 0.1 eV lower (about 14% of a typical barrier) in 24, and that much higher in 11. Only 10 of the lower ones were converged saddles that lead to the products, and those were at most 0.5 eV lower.", "As a test of the program alone, VASP made r²SCAN+rVV10 single points on the same structures for 1099 steps of smaller fragments without spin. Its barriers differed from our DFT code's by a mean 0.004 eV (0.6% of their mean size), and by at most 0.03."], "outcome": "The top is a saddle that was converged on DFT's forces, with a negative curvature along its mode. DFT relaxations from its two sides gave the structures before and after it. Those could stop at 0.05 eV/Å, so either may be a shelf and no true minimum.", "top_above_the_reactants_eV": {"rev-vdW-DF2": 1.53, "r²SCAN+rVV10": 1.62, "optB88-vdW": 1.48, "RPBE": 1.39, "range": "0.23 eV, 15% of their mean size (0.14 eV without RPBE)"}, "top_above_the_free_molecule_eV": {"rev-vdW-DF2": -2.98, "r²SCAN+rVV10": -3.35, "optB88-vdW": -3.12, "RPBE": -1.69, "range": "1.66 eV, 60% of their mean size (0.37 eV without RPBE)", "signs": "agree"}, "reaction_energy_eV": {"rev-vdW-DF2": 0.0, "r²SCAN+rVV10": 0.11, "optB88-vdW": -0.08, "RPBE": 0.13, "range": "0.21 eV, of values near zero (0.19 eV without RPBE)", "signs": "differ"}, "rates": {"about": "By transition-state theory, at kT/h over the highest in free energy of the top and the two sides, with no tunnelling, diffusion or count of equivalent paths. Where two fragments meet, a constant is per site, and is to be multiplied by both coverages. The adsorbate's atoms vibrate harmonically on a rigid slab, with imaginary modes and those under 50 cm⁻¹ raised to that, which understates the entropy of what is loosely bound.", "°C": [200, 300, 400], "forward": {"rev-vdW-DF2_zero_point_change_to_the_top_eV": -0.18, "rev-vdW-DF2_prefactor_over_the_top_at_300_°C_per_s": "4.5e+12", "log10_rate_constant_per_s": {"rev-vdW-DF2": [-1.8, 0.8, 2.6], "r²SCAN+rVV10": [-2.7, 0.0, 2.0], "optB88-vdW": [-1.2, 1.3, 3.0], "RPBE": [-0.3, 2.0, 3.7], "range": [2.4, 2.0, 1.7], "range_without_RPBE": [1.5, 1.3, 1.0]}}, "backward": {"rev-vdW-DF2_zero_point_change_to_the_top_eV": -0.04, "rev-vdW-DF2_prefactor_over_the_top_at_300_°C_per_s": "2.5e+13", "log10_rate_constant_per_s": {"rev-vdW-DF2": [-2.5, 0.3, 2.3], "r²SCAN+rVV10": [-2.2, 0.5, 2.5], "optB88-vdW": [-2.8, 0.1, 2.1], "RPBE": [0.3, 2.6, 4.3], "range": [3.1, 2.5, 2.2], "range_without_RPBE": [0.6, 0.4, 0.4]}}, "from_the_gas": {"about": "Of an ideal gas that is trapped at every collision, and then either leaves or takes this step, on 15 sites a nm².", "collisions_per_site_and_s_at_10_Pa": [6600.0, 6000.0, 5600.0], "log10_chance_per_collision": {"rev-vdW-DF2": [0.0, 0.0, 0.0], "r²SCAN+rVV10": [0.0, 0.0, 0.0], "optB88-vdW": [0.0, 0.0, 0.0], "RPBE": [0.0, 0.0, 0.0], "range": [0.0, 0.0, 0.0], "range_without_RPBE": [0.0, 0.0, 0.0]}}}, "in_rev-vdW-DF2": {"apart": {"Cu(Me-amd)*": "Cu to 3 Al and 2 Cu; N to 1 Al (×2)", "Cu(CH3NC(CH3)NCH2)*": "Cu to 3 Al and 2 Cu; C to 1 Al; N to 1 Al (×2)", "H*": "H to 1 Al"}, "along_the_path": {"before": {"eV_against_the_top_on_the_structures_mesh": -1.44, "parting_C2–H4_Å": 1.11, "bonded": "Cu to 3 Al and 2 Cu; N to 1 Al"}, "top": {"eV_against_the_top_on_the_structures_mesh": 0.0, "parting_C2–H4_Å": 2.39, "bonded": "Cu to 3 Al and 2 Cu; H to 1 Al; N to 1 Al"}, "after": {"eV_against_the_top_on_the_structures_mesh": -0.02, "parting_C2–H4_Å": 2.88, "bonded": "Cu to 3 Al and 2 Cu; H to 1 Al; N to 1 Al"}}, "at_the_top": {"bonds_to_the_slab_Å": {"Cu1–Cu(s)": [2.38, 2.56], "Cu1–Al(s)": [2.44, 2.5, 2.59], "H4–Al(s)": [1.63], "N6–Al(s)": [2.05]}, "own_bonds_Å": {"C2–N6": 1.33, "N6–C7": 1.38, "C7–C8": 1.5, "Cu1–N12": 1.9, "C7–N12": 1.32, "N12–C13": 1.46}, "bader_charge_e": -1.55, "bader_charges_e": {"Cu1": -0.36, "C2": 0.46, "N6": -1.38, "C7": 0.96, "C8": 0.02, "N12": -1.12, "C13": 0.33}, "work_function_eV": {"clean": 4.09, "with_it": 3.34}, "d_band_centre_of_the_bonded_atoms_when_clean_eV": -3.68, "moment_of_the_cell_μB": 0.58, "largest_move_of_a_slab_atom_Å": 0.56, "wavenumbers_cm-1": "72i 48 79 96 120 127 151 180 200 218 245 290 304 366 394 406 426 530 565 606 620 727 814 970 1000 1066 1072 1112 1152 1273 1290 1356 1383 1415 1425 1446 1450 1472 1512 1611 2906 2931 2963 2976 3022 3023 3077 3149", "structure_Å": "Cu1 0.00 0.00 1.01; C2 3.67 -1.52 2.71; H3 4.53 -1.36 2.05; H4 3.14 -3.68 1.83; H5 3.84 -1.95 3.70; N6 2.48 -1.09 2.30; C7 1.38 -1.28 3.11; C8 1.54 -2.06 4.38; H9 0.58 -2.25 4.87; H10 2.02 -3.03 4.16; H11 2.19 -1.53 5.10; N12 0.22 -0.76 2.73; C13 -0.96 -0.90 3.58; H14 -0.79 -0.49 4.58; H15 -1.79 -0.36 3.11; H16 -1.27 -1.96 3.68; Cu(s) 0.39 -0.02 -1.34; Al(s) 2.46 -0.48 0.34; Al(s) -1.02 1.83 -0.25; Cu(s) 1.44 1.88 0.02; Al(s) -0.89 -2.13 0.04; Al(s) 2.69 -4.07 0.32"}}, "run_times": ["a search for a fragment's poses with the learned potential PET-MAD (131 atoms): 2,668 s on 16 vCPUs (Intel Xeon).", "a search for a step's saddles with the learned potential PET-MAD (131 atoms): 2,649 s on 16 vCPUs (Intel Xeon).", "rev-vdW-DF2 search for a saddle and its ends in our DFT code, with the learned potential PET-MAD choosing the steps, 2 runs (131 atoms): 1,012 to 3,281 s each on 16 vCPUs (AMD EPYC, Intel Xeon).", "rev-vdW-DF2 relaxation of a slab in our DFT code (115 atoms): 109 s on 16 vCPUs (Intel Xeon).", "rev-vdW-DF2 single point on a slab in our DFT code, with a search for lower electronic states, 2 runs (115 atoms): 36 to 521 s each on 16 vCPUs (AMD EPYC).", "r²SCAN+rVV10 single point on a slab in our DFT code, with a search for lower electronic states (115 atoms): 228 s on 16 vCPUs (AMD EPYC).", "optB88-vdW single point on a slab in our DFT code, with a search for lower electronic states (115 atoms): 135 s on 16 vCPUs (Intel Xeon).", "RPBE single point on a slab in our DFT code, with a search for lower electronic states (115 atoms): 85 s on 16 vCPUs (AMD EPYC).", "searches for saddles and their ends with a learned potential, and not DFT (131 atoms): 26 s on one shared H100.", "rev-vdW-DF2 single point on a slab in our DFT code, with a search for lower electronic states (131 atoms): 614 s on 32 vCPUs (Intel Xeon).", "r²SCAN+rVV10 single point on a slab in our DFT code, with a search for lower electronic states (131 atoms): 467 s on 32 vCPUs (Intel Xeon).", "optB88-vdW single point on a slab in our DFT code, with a search for lower electronic states (131 atoms): 298 s on 32 vCPUs (AMD EPYC).", "RPBE single point on a slab in our DFT code, with a search for lower electronic states (131 atoms): 313 s on 32 vCPUs (AMD EPYC).", "rev-vdW-DF2 force constants of an adsorbate by finite differences in our DFT code, 3 runs (131 atoms): 1,695 to 4,087 s each on 16 vCPUs (AMD EPYC, Intel Xeon)."]}